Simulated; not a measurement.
{"capacitor": "A film of polar (Pca2₁) Hf₀.₅Zr₀.₅O₂ (111), 6 cation planes thick, at the polar bulk's lattice, between Rh(111) electrodes, with 1/2 O removed and 1/2 F added for each outermost cation at the top face", "model": "It's a periodic stack at 0 K, which starts as one domain with abrupt, coherent interfaces, though the search may move their outermost anions. One slab of the electrode joins the film's top to the next image's bottom, which shorts the capacitor. The cell's area is 45.3 Å², each plane has 4 of the film's cations, and the electrodes are strained onto it. The alloy is one ordered arrangement, with the same composition in every layer, so its gap can differ from a random alloy's. Unless a change is named, the film starts stoichiometric, with each face ending in a whole plane of O, one for each outermost cation. Its polar axis is at about 55° to its normal. Polarisation is counted from the cubic fluorite's, with every O kept between its two planes of cations.", "method": "Plane-wave PAW DFT in VASP 6.6.1 at 520 eV, with 4 irreducible k-points, Gaussian smearing of 0.15 eV and no spin. For each face the learned potential PET-MAD proposed structures, from a basin-hopping search of the registry and the outermost atoms' places, at one orientation of the electrode. Where it found several low ones, they were ranked by three DFT steps each, in a film of 4 cation planes whose middle was held as in the bulk. The whole stack's atoms and its third cell vector were then relaxed in r²SCAN+rVV10, with PET-MAD proposing the steps. Every other method is a single point on that structure. A barrier is the distance from the Fermi level to the film's band edge, extrapolated to its outermost cations along the straight line of the electrostatic potential at its middle's atoms, whose slope is the field. In a polar (001) fluorite that line is fitted with a tail from each face, which falls to 31% a plane, so its field is the one that the middle would have without the faces' distortions. r²SCAN+rVV10's edges are those of a crystal that repeats the film's middle, on a Γ-centred mesh and without spin–orbit coupling. Each other method's edges are those, moved by its difference from r²SCAN+rVV10 in the bulk. r²SCAN+rVV10, PBEsol, LDA and RPBE, whose gaps are too small, are each self-consistent in the whole stack, as is TASK, whose gap is wider. The values with HSE06's edges keep r²SCAN+rVV10's potential and Fermi level in the stack. The polarisation is the Berry phase of the crystal that repeats the middle, and the displacement field adds the electrons' response to the film's field, by PBEsol's optical permittivity. A layer's offset is null where it lacks a fifth or more of the bulk's anions. A contact is a pair within 1.2 times the sum of its covalent radii, and isn't a bond where anions lie between two metals.", "known_errors": "These ideal interfaces miss our marks against measured ones, which are rough, oxidised and full of defects. Our 52 barriers with HSE06's edges are a mean of 0.6 eV (28%) off, counting three that we couldn't calculate as wholly wrong, and their changes between electrodes 0.47 eV (94%), with 71% of signs right. In GaN the Fermi level always came out too near the valence band, by up to 1.2 eV. In our own tests, HSE06 in the whole stack differed from its edges alone by a mean of 0.15 eV, and by up to 0.7 (25%). An electrode twice as thick moved two stacks' barriers by up to 0.07 eV (3%), and Quantum ESPRESSO matched VASP's PBEsol barriers to a mean of 0.01 eV (under 1%). The barriers' changes on switching also miss our mark. Eight are a mean of 0.7 eV (130%) from measured ones, which is worse than guessing no change. SrRuO₃'s screening length on BaTiO₃ is 2.1 and 3.4 times two measured ones. An electrode twice as thick moved two stacks' changes by 0.05 eV (14 and 10%). The four built-in voltages that we checked against measurements were a mean of 1.3 V (about 190%) off, and two had the wrong sign. These energies have no measured values to be checked against. Faces of nearly the same energy can have very different barriers, and the search can miss a lower one. Between HfO₂, Hf₀.₅Zr₀.₅O₂ and ZrO₂ on one electrode, beyond the usual shift between those films, 30% of the barriers differed by over 0.25 eV (14% of their mean), and the worst by 2.5 eV, which can reverse the change on switching. So such a difference may come from the face that was found, and not from the film or electrode.", "the_film's_bulk": {"lattice": "stress-free", "atoms_in_its_cell": 12, "that_cell's_r²SCAN+rVV10_edges_A": [5.245, 5.035, 5.057], "angles_deg": [90.0, 90.0, 90.0], "gaps_eV": {"r²SCAN+rVV10": 4.59, "PBEsol": 4.03, "LDA": 3.97, "RPBE": 4.14, "TASK": 5.33, "HSE06": 5.75}, "the_polar_phase's_r²SCAN+rVV10_polarisation_across_the_film_uC_per_cm2": 31.9, "its_PBEsol_optical_permittivity": 5.31}, "the_electrodes": {"crystal": "fcc Rh", "face": "Rh(111)", "r²SCAN+rVV10_bulk_a_b_c_A": [3.795, 3.795, 3.795], "principal_strains_to_fit_the_film_percent": [3.2, 0.5], "atomic_planes": 5, "atoms_in_its_first_plane": {"Rh": 7}}, "on_switching": {"about": "Each polarity has its own lowest interfaces, so these include any change in their bonding or registry, which a real electrode may not follow. The effective screening length is ε₀ times the barrier's change over the displacement field's, and is negative where that bonding outweighs the imperfect screening.", "the_bottom_electrode": {"electron_barrier_with_the_polarisation_pointing_away_less_towards_it_eV": {"the_methods_agree_in_sign": "yes"}}, "the_top_electrode": {"electron_barrier_with_the_polarisation_pointing_away_less_towards_it_eV": {"the_methods_agree_in_sign": "yes"}}, "built-in_voltage_as_the_top's_electron_barrier_less_the_bottom's_interpolated_to_no_displacement_field_V": {"the_methods_agree_in_sign": "yes"}, "mean_of_the_two_electron_barriers_upwards_less_downwards_eV": {"r²SCAN+rVV10": 0.04, "PBEsol": 0.04, "LDA": 0.05, "RPBE": 0.05, "TASK": 0.06, "the_methods_agree_in_sign": "too close to tell"}, "energy_polarised_upwards_less_downwards_J_per_m2": {"r²SCAN+rVV10": 0.04, "PBEsol": 0.02, "LDA": -0.01, "RPBE": 0.11, "the_methods_agree_in_sign": "too close to tell", "PBEsol_on_a_finer_k-mesh": 0.01}, "r²SCAN+rVV10_voltage_on_the_top_electrode_that_would_make_both_equally_stable_to_first_order_V": -0.06}, "what_the_change_does": {"about": "These are against the same capacitor with no change. The changed face was searched afresh, so they include any change in its reconstruction or registry, which can outweigh a small change's own effect. The O goes to O₂ and the F comes from F₂ at 0 K, with no zero-point energy or correction of the molecule's binding.", "without_the_change": "It stays polar, with 105% of the bulk's polarisation across its middle.", "polarised_upwards": {"outcome": "It stays polar, with 100% of the bulk's polarisation across its middle.", "shift_of_the_top's_electron_barrier_eV": {"r²SCAN+rVV10": -0.16, "PBEsol": -0.16, "LDA": -0.16, "RPBE": -0.15, "TASK": -0.18, "the_methods_agree_in_sign": "yes"}, "energy_of_the_change_eV_for_each_atom_replaced": {"r²SCAN+rVV10": -0.39, "PBEsol": -0.26, "LDA": -0.26, "RPBE": -0.21, "the_methods_agree_in_sign": "yes", "PBEsol_on_a_finer_k-mesh": -0.29}}, "polarised_downwards": {"outcome": "It stays polar, with 111% of the bulk's polarisation across its middle.", "shift_of_the_top's_electron_barrier_eV": {"the_methods_agree_in_sign": "yes"}, "energy_of_the_change_eV_for_each_atom_replaced": {"r²SCAN+rVV10": -0.45, "PBEsol": -0.28, "LDA": -0.25, "RPBE": -0.36, "the_methods_agree_in_sign": "yes", "PBEsol_on_a_finer_k-mesh": -0.3}}}, "polarised_upwards": {"outcome": "It stays polar, with 100% of the bulk's polarisation across its middle.", "between_the_outermost_cation_planes_A": 14.78, "barriers_at_the_bottom_and_top_eV": {"HSE06's edges on r²SCAN+rVV10's line-up": {"for_electrons": [2.45, 2.42], "for_holes": [3.28, 3.31]}, "r²SCAN+rVV10": {"for_electrons": [2.02, 1.99], "for_holes": [2.54, 2.57]}, "PBEsol": {"for_electrons": [1.76, 1.72], "for_holes": [2.24, 2.28]}, "LDA": {"for_electrons": [1.71, 1.66], "for_holes": [2.24, 2.28]}, "RPBE": {"for_electrons": [1.82, 1.79], "for_holes": [2.29, 2.32]}, "TASK": {"for_electrons": [2.42, 2.38], "for_holes": [2.88, 2.92]}, "PBEsol_on_a_finer_k-mesh": {"for_electrons": [1.77, 1.73], "for_holes": [2.23, 2.27]}}, "upward_field_in_the_film_MV_per_cm": {"r²SCAN+rVV10": -0.2, "PBEsol": -0.3, "LDA": -0.3, "RPBE": -0.2, "TASK": -0.3}, "r²SCAN+rVV10_in_the_middle": {"upward_polarisation_of_its_structure_at_no_field_uC_per_cm2": 31.9, "upward_displacement_field_uC_per_cm2": 31.8, "strain_across_the_film_percent": 0.0}, "r²SCAN+rVV10_cation_planes_from_the_bottom": {"height_A": [0.0, 2.96, 5.91, 8.86, 11.81, 14.78], "cations'_offset_above_their_layer's_anions_A": [0.14, 0.18, 0.17, 0.17, 0.17, null], "that_offset_in_the_bulk_A": [0.17, 0.17, 0.17, 0.17, 0.17, 0.17], "states_at_the_Fermi_level_per_eV_and_cation": [0.054, 0.0032, 0.00016, 0.00021, 0.0045, 0.098], "cations'_mean_Bader_charge_e": [2.59, 2.67, 2.67, 2.67, 2.67, 2.49]}, "r²SCAN+rVV10_interfaces": {"bottom": {"outermost_cations_to_the_electrode's_first_plane_A": 2.87, "that_plane's_buckling_A": 0.15, "outermost_non-metals'_heights_beyond_those_cations_A": {"O": [0.72, 0.72, 0.82, 0.98]}, "contacts_from_the_film_to_the_electrode": [{"pair": "O–Rh", "per_nm2": 11.0, "shortest_and_mean_A": [1.98, 2.19]}, {"pair": "Zr–Rh", "per_nm2": 17.7, "shortest_and_mean_A": [2.91, 3.44]}, {"pair": "Hf–Rh", "per_nm2": 15.5, "shortest_and_mean_A": [2.94, 3.39]}], "Bader_charge_of_the_electrode's_nearer_half_e_per_nm2": 0.92, "outermost_non-metals'_mean_Bader_charges_e": {"O": -1.23}, "search": "PET-MAD relaxed 192 structures, and DFT tried 3. In J/m² over the chosen one they had 0.00, 0.00, 0.14 in r²SCAN+rVV10, roughly, and 0.00, 0.00, 0.11 on PET-MAD."}, "top": {"outermost_cations_to_the_electrode's_first_plane_A": 2.62, "that_plane's_buckling_A": 0.21, "outermost_non-metals'_heights_beyond_those_cations_A": {"F": [-0.64, 0.2], "O": [0.56, 0.71]}, "contacts_from_the_film_to_the_electrode": [{"pair": "O–Rh", "per_nm2": 4.4, "shortest_and_mean_A": [2.0, 2.04]}, {"pair": "Hf–Rh", "per_nm2": 15.5, "shortest_and_mean_A": [2.77, 3.21]}, {"pair": "Zr–Rh", "per_nm2": 15.5, "shortest_and_mean_A": [2.83, 3.19]}], "Bader_charge_of_the_electrode's_nearer_half_e_per_nm2": -2.78, "outermost_non-metals'_mean_Bader_charges_e": {"F": -0.81, "O": -1.22}, "search": "PET-MAD relaxed 192 structures, and DFT tried 4. In J/m² over the chosen one they had 0.00, 0.05, 0.15, 0.07 in r²SCAN+rVV10, roughly, and 0.00, 0.03, 0.11, 0.11 on PET-MAD."}}, "r²SCAN+rVV10_structure": {"formula": "O46Hf12Zr12F2Rh35", "cell_A": [[-3.486, 6.227, 0.0], [-7.27, 0.0, 0.0], [-2.889, -1.386, 28.926]], "only_these_atoms_are_printed": "those from 0.7 Å inside the outermost cations' planes to 3.7 Å outside", "atoms_x_y_z_A": "Rh -7.76 4.73 -2.94; Rh -5.69 2.98 -2.93; Rh -3.70 1.20 -2.92; Rh -8.36 2.03 -2.85; Rh -6.25 0.37 -2.83; Rh -3.15 3.88 -2.82; Rh -5.20 5.61 -2.79; O -7.80 4.47 -0.98; O -1.07 1.63 -0.82; O -3.28 4.20 -0.72; O -5.62 1.09 -0.72; O -5.45 5.34 -0.38; Hf -3.52 6.20 -0.11; Zr -5.18 3.19 -0.07; Zr -7.33 6.22 -0.02; Hf -8.93 3.25 0.20; O -3.49 2.02 0.53; F -8.58 3.69 14.14; O -4.96 5.52 14.17; Hf -6.65 4.40 14.69; Zr -3.27 4.26 14.71; Hf -4.80 1.46 14.83; Zr -1.03 1.29 14.89; F -6.40 0.05 14.97; O -2.86 2.05 15.34; O -5.00 3.46 15.49; Rh -7.02 5.36 17.28; Rh -7.54 2.71 17.34; Rh -2.87 1.81 17.40; Rh -9.58 4.51 17.41; Rh -0.86 0.04 17.42; Rh -5.50 0.91 17.45; Rh -4.96 3.62 17.49"}}, "polarised_downwards": {"outcome": "It stays polar, with 111% of the bulk's polarisation across its middle.", "between_the_outermost_cation_planes_A": 14.75, "barriers_at_the_bottom_and_top_eV": {"HSE06's edges on r²SCAN+rVV10's line-up": {"for_electrons": [2.6, 2.17], "for_holes": [3.12, 3.54]}, "r²SCAN+rVV10": {"for_electrons": [2.18, 1.75], "for_holes": [2.38, 2.81]}, "PBEsol": {"for_electrons": [1.89, 1.5], "for_holes": [2.11, 2.49]}, "LDA": {"for_electrons": [1.83, 1.45], "for_holes": [2.11, 2.49]}, "RPBE": {"for_electrons": [1.95, 1.56], "for_holes": [2.16, 2.55]}, "TASK": {"for_electrons": [2.57, 2.11], "for_holes": [2.72, 3.19]}, "PBEsol_on_a_finer_k-mesh": {"for_electrons": [1.89, 1.51], "for_holes": [2.1, 2.48]}}, "r²SCAN+rVV10_in_the_middle": {"upward_polarisation_of_its_structure_at_no_field_uC_per_cm2": -35.3, "upward_displacement_field_uC_per_cm2": -36.7, "strain_across_the_film_percent": -0.1}, "r²SCAN+rVV10_cation_planes_from_the_bottom": {"height_A": [0.0, 2.93, 5.88, 8.82, 11.77, 14.75], "cations'_offset_above_their_layer's_anions_A": [-0.24, -0.18, -0.19, -0.19, -0.18, null], "that_offset_in_the_bulk_A": [-0.17, -0.17, -0.17, -0.17, -0.17, -0.17], "states_at_the_Fermi_level_per_eV_and_cation": [0.07, 0.0037, 0.00019, 0.00014, 0.0025, 0.052], "nearest_phase_of_each_layer": ["polar downwards, but distorted", "polar downwards", "polar downwards", "polar downwards", "polar downwards", null], "cations'_mean_Bader_charge_e": [2.53, 2.67, 2.67, 2.67, 2.67, 2.58]}, "r²SCAN+rVV10_interfaces": {"bottom": {"outermost_cations_to_the_electrode's_first_plane_A": 2.73, "that_plane's_buckling_A": 0.17, "outermost_non-metals'_heights_beyond_those_cations_A": {"O": [-0.28, 0.61, 0.71, 0.77]}, "contacts_from_the_film_to_the_electrode": [{"pair": "O–Rh", "per_nm2": 6.6, "shortest_and_mean_A": [2.01, 2.07]}, {"pair": "Zr–Rh", "per_nm2": 17.7, "shortest_and_mean_A": [2.85, 3.35]}, {"pair": "Hf–Rh", "per_nm2": 13.3, "shortest_and_mean_A": [2.88, 3.23]}], "Bader_charge_of_the_electrode's_nearer_half_e_per_nm2": -1.21, "outermost_non-metals'_mean_Bader_charges_e": {"O": -1.25}, "search": "PET-MAD relaxed 192 structures, and DFT tried 4. In J/m² over the chosen one they had 0.00, 0.06, 0.10, 0.11 in r²SCAN+rVV10, roughly, and 0.00, 0.01, 0.12, 0.16 on PET-MAD."}, "top": {"outermost_cations_to_the_electrode's_first_plane_A": 2.9, "that_plane's_buckling_A": 0.21, "outermost_non-metals'_heights_beyond_those_cations_A": {"F": [0.28, 0.95], "O": [0.69, 0.77]}, "contacts_from_the_film_to_the_electrode": [{"pair": "O–Rh", "per_nm2": 4.4, "shortest_and_mean_A": [2.09, 2.15]}, {"pair": "F–Rh", "per_nm2": 2.2, "shortest_and_mean_A": [2.11, 2.11]}, {"pair": "Zr–Rh", "per_nm2": 13.3, "shortest_and_mean_A": [2.73, 3.34]}, {"pair": "Hf–Rh", "per_nm2": 15.5, "shortest_and_mean_A": [2.9, 3.43]}], "Bader_charge_of_the_electrode's_nearer_half_e_per_nm2": -0.72, "outermost_non-metals'_mean_Bader_charges_e": {"F": -0.79, "O": -1.25}, "search": "PET-MAD relaxed 192 structures, and DFT tried 4. In J/m² over the chosen one they had 0.00, 0.11, 0.05, 0.06 in r²SCAN+rVV10, roughly, and 0.00, 0.02, 0.04, 0.04 on PET-MAD."}}, "r²SCAN+rVV10_structure": {"formula": "O46Hf12Zr12F2Rh35", "cell_A": [[-3.486, 6.227, 0.0], [-7.27, 0.0, 0.0], [1.645, -2.293, 29.032]], "only_these_atoms_are_printed": "those from 0.7 Å inside the outermost cations' planes to 3.7 Å outside", "atoms_x_y_z_A": "Rh -8.14 2.07 -2.79; Rh -6.09 0.31 -2.78; Rh -5.50 2.95 -2.77; Rh -2.89 3.84 -2.72; Rh -7.58 4.76 -2.72; Rh -3.46 1.21 -2.67; Rh -4.88 5.69 -2.63; O -5.70 2.80 -0.77; O -7.79 4.48 -0.71; O -4.23 6.07 -0.61; Zr -9.69 4.90 -0.07; Hf -5.87 4.82 -0.06; Zr -7.52 1.92 -0.02; Hf -4.03 1.92 0.15; O -2.14 2.66 0.28; O -5.73 0.69 0.58; O -7.24 4.23 14.16; Hf -1.75 3.02 14.49; Zr -5.55 2.93 14.64; Zr -6.96 6.13 14.94; Hf -7.16 0.07 14.94; O -5.24 0.91 14.96; F -4.99 4.92 15.02; O -7.42 2.08 15.44; O -9.58 4.65 15.52; F -3.13 1.99 15.70; Rh -6.85 5.38 17.56; Rh -7.43 2.67 17.57; Rh -9.50 4.50 17.61; Rh -5.40 0.93 17.66; Rh -0.79 0.01 17.69; Rh -4.87 3.60 17.70; Rh -2.78 1.81 17.77"}}, "run_times": ["r²SCAN+rVV10 relaxation of the film's bulk crystal in VASP (12 atoms): 830 s on 32 vCPUs (AMD EPYC).", "r²SCAN+rVV10, PBEsol, LDA, RPBE, TASK band edges of the film's bulk crystal in VASP (12 atoms): 117 s on 32 vCPUs (AMD EPYC).", "HSE06 band edges of the film's bulk crystal in VASP (12 atoms): 3,415 s on 32 vCPUs (AMD EPYC).", "r²SCAN+rVV10 Berry phases and PBEsol optical permittivity of the film's bulk crystal in VASP (12 atoms): 938 s on 32 vCPUs (AMD EPYC).", "r²SCAN+rVV10 relaxation of an electrode's bulk crystal in VASP (4 atoms): 387 s on 16 vCPUs (AMD EPYC).", "r²SCAN+rVV10 relaxation and single points of a molecule in VASP, 2 runs (2 atoms): 257 to 313 s each on 16 vCPUs (AMD EPYC).", "search for an interface's structure with the learned potential PET-MAD, 4 runs (71 atoms): 302 to 550 s each on 32 vCPUs (AMD EPYC).", "first relaxation of a capacitor with the learned potential PET-MAD, 17 runs (83 to 107 atoms): 12 to 28 s each on 8 vCPUs (AMD EPYC, Intel Xeon).", "r²SCAN+rVV10 relaxation of a capacitor in VASP, with steps from PET-MAD, 17 runs (83 to 107 atoms): 942 to 3,436 s each on 32 vCPUs (AMD EPYC, Intel Xeon).", "r²SCAN+rVV10 single point of a capacitor in VASP, with Bader charges by critic2, 3 runs (107 atoms): 720 to 1,165 s each on 32 vCPUs (AMD EPYC, Intel Xeon).", "PBEsol, LDA, RPBE single points of a capacitor in VASP, 3 runs (107 atoms): 920 to 1,277 s each on 32 vCPUs (AMD EPYC, Intel Xeon).", "PBEsol single point of a capacitor in VASP, 3 runs (107 atoms): 571 to 925 s each on 32 vCPUs (AMD EPYC, Intel Xeon).", "r²SCAN+rVV10 single point of a capacitor with spin in VASP, 3 runs (107 atoms): 1,939 to 3,232 s each on 32 vCPUs (AMD EPYC, Intel Xeon).", "TASK single point of a capacitor in VASP, 3 runs (107 atoms): 729 to 1,107 s each on 32 vCPUs (AMD EPYC, Intel Xeon).", "r²SCAN+rVV10 band edges and Berry phase of a crystal that repeats the film's middle in VASP, 3 runs (12 atoms): 96 to 179 s each on 32 vCPUs (AMD EPYC)."]}